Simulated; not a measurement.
{"formula": "Ca(OH)I", "space_group": "C2/m", "property": "Bader charges", "method": {"name": "r²SCAN+rVV10, with Bader's analysis of the density", "program": "our DFT code", "known_error": "In our tests on over 100 crystals, our DFT code's and VASP's mean charges of an element differed by 0.01 e in the median, and by about 0.3 e at most, in perchlorates, where our DFT code's match a calculation with all the electrons."}, "notes": ["A Bader charge is not an oxidation state: in a salt it's usually smaller, and in an alloy it also counts how the atoms share the space.", "Our own script averages the atoms' charges, and gives any maximum of the density on a bond between two like atoms of a non-metal or metalloid to those atoms.", "The values leave out spin–orbit coupling.", "The remaining notes are on the crystal's structure and ground state.", "The gap in r²SCAN+rVV10 is typically 20 to 30% too narrow, by our tests."], "caution": "The crystal's structure or ground state is in some doubt; see the notes after the results.", "values": {"mean_charges_e": {"Ca": 1.59, "O": -1.37, "H": 0.56, "I": -0.78}, "mean_basin_volumes_Å3": {"Ca": 13.5, "O": 17.5, "H": 2.9, "I": 48.4}}, "structure": {"cell": {"a": 11.903, "b": 4.137, "c": 7.06, "beta": 108.7}, "sites": [["Ca", "4i", 0.2083, 0, 0.2857], ["O", "4i", 0.3373, 0, 0.6109], ["H", "4i", 0.4211, 0, 0.6266], ["I", "4i", 0.0995, 0, 0.8066]], "relaxed_in": "r²SCAN+rVV10", "starting_structure": "a calculated one, made by putting other elements into a structure from the Materials Project or the Crystallography Open Database and relaxing it with the learned potential PET-OMat"}, "ground_state": {"method": "r²SCAN+rVV10", "program": "our DFT code", "energy_above_hull_meV_per_atom": 0, "magnetic_order": "none"}, "notes_on_the_results": {"notes": ["The remaining notes are on the crystal's structure and ground state.", "The crystal's strongest bonds, judged by their lengths, formed layers before its relaxation, and now form a three-dimensional network."]}, "run_times": {"this_property": ["Our DFT code, r²SCAN+rVV10 single point with Bader charges (8 atoms, 240 k-points): 35 s on 4 vCPUs (Intel Xeon)."]}}